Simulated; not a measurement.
{"formula": "YSCl", "space_group": "Pmmn", "property": "relaxed structure and formation energy", "method": {"name": "r²SCAN+rVV10", "program": "dft", "known_error": "On layered crystals in our tests, it missed measured formation enthalpies by 0.08 eV per atom and volumes by 1.9% on average. Its competing phases and elements may have used any of our builds. Put on one zero, their energies agreed within 0.13 meV per atom in nine of ten, but about one magnetic run in fifty ended in another state."}, "notes": ["The hull is built from a list of measured and predicted phases of these elements, in the same method. Most of those were relaxed by a learned potential and then loosely by DFT, which in a few left the potential's cell as it was.", "In our tests the cohesive energies of 22 transition metals missed by 0.4 eV per atom on average, and a compound carries its elements' errors in proportion.", "The gap in r²SCAN+rVV10 is typically 20 to 30% too narrow, by our tests."], "structure": {"origin_choice": 2, "cell": {"a": 3.998, "b": 5.345, "c": 7.439}, "sites": [["Y", "2a", 0.25, 0.25, 0.1566], ["S", "2b", 0.25, 0.75, 0.0961], ["Cl", "2b", 0.25, 0.75, 0.6071]], "relaxed_in": "r²SCAN+rVV10", "before_relaxation": {"source": "a calculated one, made by putting other elements into a structure from the Materials Project or the Crystallography Open Database and relaxing it with the learned potential PET-OMat", "space_group": "Pmmn", "origin_choice": 2, "cell": {"a": 4.006, "b": 5.368, "c": 8.375}, "sites": [["Y", "2a", 0.25, 0.25, 0.1392], ["S", "2b", 0.25, 0.75, 0.086], ["Cl", "2b", 0.25, 0.75, 0.6494]]}}, "values": {"formation_energy_eV_per_atom": -2.546, "energy_above_hull_meV_per_atom": 13, "cohesive_energy_eV_per_atom": 5.46, "band_gap_eV": 3.25, "gap_is_direct": true, "least_direct_gap_eV": 3.25, "density_g_per_cm3": 3.27, "volume_Å3_per_atom": 26.49, "magnetic_order": "none", "dimensions_of_bonding": 2, "is_polar": false, "nearest_neighbours_Å": {"Y–Cl": 2.66, "Y–S": 2.71}, "neighbours": {"Y": "2 Cl at 2.66 Å and 4 S (2 at 2.71 and 2 at 2.74 Å) [YCl₂S₄ octahedron, angles 83 to 97°]", "S": "4 Y (2 at 2.71 and 2 at 2.74 Å)", "Cl": "2 Y at 2.66 Å (97° apart)"}, "shortest_distances_of_other_pairs_Å": {"Y–Y": 4.0}, "lowest_mixture_of_other_formulas": [{"formula": "Y3S2Cl5", "space_group": "Pnma", "share_of_atoms": 0.667, "formation_energy_eV_per_atom": -2.62, "structure_is_by_analogy": true}, {"formula": "Y2S3", "space_group": "Pnma", "share_of_atoms": 0.333, "formation_energy_eV_per_atom": -2.427, "structure_is_from": "the Materials Project"}], "energy_above_that_mixture_meV_per_atom": 10}, "notes_on_the_results": {"notes": ["DFT reaches this structure both by itself and after a learned potential has taken the relaxation's first steps. No distortion of lower symmetry was looked for, except any that an order of spins or orbitals brings, so the crystal may be unstable against one.", "Through its 4 S and 2 Cl, Y shares edges with 6 Y, and corners with 2 Y (Y–S–Y 161°).", "The strongest bonds, judged by their lengths, form layers, and the shortest contact between those is Cl–Cl at 3.70 Å.", "The formation energy is relative to hcp Y (ferromagnetic in r²SCAN+rVV10, unlike the real metal; the moments lower that metal by about 40 meV per Y atom), orthorhombic S₈ and Cl₂ molecules.", "The crystal lies 13 meV per atom above another structure of this formula, one built by analogy with a form of DySCl, in space group P2_1/c. That structure has a formation energy of −2.559 eV per atom and 24.4 Å³ per atom, and is listed with 12 atoms in its primitive cell. On its own mesh of k-points, that structure's gap is 3.2 eV in r²SCAN+rVV10.", "The Y₂S₃ in the mixture lies 10 meV per atom below a measured form, which is in space group P2_1/m (COD 4030479).", "No moments survive from a start with parallel spins.", "The band gap is direct, at Γ. The valence bands are as high at the zone-boundary point k = (0, 0, 0.5), to within 0.01 eV. Here k is in the reciprocal axes of the conventional cell."]}, "run_times": {"relaxation_and_ground_state": ["r²SCAN+rVV10 single point, 2 runs (6 atoms, 48 k-points, spin-polarised): 4 s each on 4 vCPUs (AMD EPYC).", "r²SCAN+rVV10 relaxation, 3 runs (6 atoms): from 5 s (36 k-points, 6 steps) to 6 s (36 k-points, 5 steps) on 4 vCPUs (AMD EPYC), summing to 17 s.", "r²SCAN+rVV10 relaxation (6 atoms, 240 k-points, 2 steps): 3 s on 16 vCPUs (AMD EPYC).", "r²SCAN+rVV10 single point with band energies, 2 runs (6 atoms, 72 k-points): 5 s (bands at 8 k-points) and 6 s (bands at 91 k-points) on 4 vCPUs (AMD EPYC).", "Together these used 3.2 vCPU-minutes."]}}